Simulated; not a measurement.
{"formula": "Y2Co2Zn3", "space_group": "C2/m", "property": "relaxed structure and formation energy", "method": {"name": "r²SCAN", "program": "dft", "known_error": "On magnetic metals in our tests, it missed measured formation enthalpies by 0.08 eV per atom and volumes by 2% on average. Its competing phases and elements may have used any of our builds. Put on one zero, their energies agreed within 0.13 meV per atom in nine of ten, but about one magnetic run in fifty ended in another state."}, "notes": ["A learned potential took the relaxation's first steps, and DFT finished it. No distortion of lower symmetry was looked for, except any that an order of spins or orbitals brings, so the crystal may be unstable against one.", "The hull is built from a list of measured and predicted phases of these elements, in the same method. Most of those were relaxed by a learned potential and then loosely by DFT, which in a few left the potential's cell as it was.", "In our tests the cohesive energies of 22 transition metals missed by 0.4 eV per atom on average, and a compound carries its elements' errors in proportion.", "The states at the Fermi level are averaged over about 0.1 eV.", "A label such as Zn1 counts that element's sites, in the structure's order.", "The formation energy is relative to hcp Y (ferromagnetic in r²SCAN, unlike the real metal; the moments lower that metal by about 40 meV per Y atom), ferromagnetic fcc Co (lower in r²SCAN than its usual form) and hcp Zn.", "Our list of phases has no other structure of this formula, so none was compared.", "r²SCAN puts the magnetic metals Cr, Fe and Co too low in energy beside many of their compounds, so one that has been made can seem unstable, most of all where that element is among its competing phases. In our tests, the formation energies of CoSb, Co₂P, Zr₂Co, HfCo₂, FeGe, FeSi and Cr₃Si lay about 0.1 to 0.2 eV per atom above measured ones, but those of Pt's alloys with Cr or Fe (CrPt₃, FePt, FePt₃ and Fe₃Pt) lay about as far below.", "r²SCAN can give a metal moments that are too large, or that the real one lacks, and can choose the wrong order."], "values": {"formation_energy_eV_per_atom": -0.208, "energy_above_hull_meV_per_atom": 122, "cohesive_energy_eV_per_atom": 3.37, "band_gap_eV": 0.0, "states_at_fermi_level_per_eV_per_atom": 0.48, "unenhanced_sommerfeld_coefficient_mJ_per_K2_per_mol_of_atoms": 1.14, "density_g_per_cm3": 6.68, "volume_Å3_per_atom": 17.46, "magnetic_order": "antiferromagnetic", "kind_of_order_is_decided_in_this_method": true, "net_moment_μB_per_formula_unit": 0.0, "dimensions_of_bonding": 3, "is_polar": false, "nearest_neighbours_Å": {"Co–Co": 2.26, "Co–Zn": 2.39, "Zn–Zn": 2.58, "Y–Co": 2.9}, "neighbours": {"Y": "5 Co (1 at 2.90, 2 at 2.91 and 2 at 3.02 Å), 7 Zn at 3.00 to 3.26 Å and 3 Y (1 at 3.38 and 2 at 3.43 Å)", "Co": "1 Co at 2.26 Å, 4 Zn (1 at 2.39, 2 at 2.63 and 1 at 2.82 Å) and 5 Y (1 at 2.90, 2 at 2.91 and 2 at 3.02 Å)", "Zn1": "2 Co at 2.39 Å (180° apart), 6 Zn (2 at 2.64 and 4 at 3.23 Å) and 4 Y at 3.00 Å", "Zn2": "5 Zn (2 at 2.58, 1 at 2.64 and 2 at 3.23 Å), 3 Co (2 at 2.63 and 1 at 2.82 Å) and 5 Y at 3.10 to 3.26 Å"}, "lowest_mixture_of_other_formulas": [{"formula": "YZn2", "space_group": "Imma", "share_of_atoms": 0.643, "formation_energy_eV_per_atom": -0.453, "structure_is_by_analogy": true}, {"formula": "Y3Co8", "space_group": "Im-3m", "share_of_atoms": 0.22, "formation_energy_eV_per_atom": -0.14, "structure_is_by_analogy": true}, {"formula": "YCo11", "space_group": "I4_1/amd", "share_of_atoms": 0.137, "formation_energy_eV_per_atom": -0.06, "structure_is_from": "our own calculations"}], "energy_above_that_mixture_meV_per_atom": 122}, "structure": {"cell": {"a": 9.697, "b": 4.326, "c": 6.117, "beta": 107.71}, "sites": [["Y", "4i", 0.3814, 0, 0.6531], ["Co", "4i", 0.0861, 0, 0.6724], ["Zn", "2a", 0, 0, 0], ["Zn", "4i", 0.286, 0, 0.1179]], "relaxed_in": "r²SCAN", "before_relaxation": {"source": "a calculated one from the Alexandria database", "space_group": "C2/m", "cell": {"a": 9.708, "b": 4.191, "c": 6.294, "beta": 104.54}, "sites": [["Y", "4i", 0.379, 0, 0.6534], ["Co", "4i", 0.0817, 0, 0.6622], ["Zn", "2a", 0, 0, 0], ["Zn", "4i", 0.2978, 0, 0.1271]]}}, "run_times": {"relaxation_and_ground_state": ["The learned potential PET-OMat, first guess at the structure, which DFT may not use (7 atoms): 10 s on 4 vCPUs (AMD EPYC).", "r²SCAN single point, 2 runs (7 atoms): 11 s (72 k-points, spin-polarised) and 14 s (432 k-points, light settings) on 4 vCPUs (AMD EPYC).", "r²SCAN single point, 17 runs (spin-polarised): from 7 s (7 atoms, 432 k-points, light settings) to 39 s (14 atoms, 432 k-points) on 16 vCPUs (AMD EPYC), summing to 4.3 min.", "r²SCAN relaxation, 2 runs (spin-polarised): 20 s (7 atoms, 300 k-points, 8 steps) and 34 s (14 atoms, 144 k-points, 5 steps) on 16 vCPUs.", "r²SCAN single point with band energies (14 atoms, 432 k-points, bands at 254 k-points, spin-polarised): 73 s on 16 vCPUs (AMD EPYC).", "Together these used 1.8 vCPU-hours."]}}